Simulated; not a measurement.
{"film": "amorphous In–Ga–Zn oxide (In:Ga:Zn = 4:2:3)", "defect": "one Cl in place of an O", "series": "Cl atoms in place of O in amorphous In–Ga–Zn oxide (In:Ga:Zn = 4:2:3), from site to site", "method": "Plane-wave PAW DFT in our DFT code, at the one k-point (¼, ¼, ¼) and at the film's own fixed lattice. r²SCAN found the structures, with the middle of a smooth cutoff at 330 eV in the searches and then at 540 eV. HSE06, DD-PBE0 and HISS are single points at those structures, at 510 eV. DD-PBE0 has 1/ε∞ = 0.267 of exact exchange, by the film's calculated ε∞, and HISS is a double range-separated hybrid. An even number of electrons was relaxed without spin, and then tested for a lower magnetic state in r²SCAN, but not in the hybrids. \"HSE06, relaxed\" is no single point, but has each structure converged again in HSE06. At each charge DFT relaxed starting structures about the site. Where a first round of those gave a form of the wanted sort, with an even number of electrons, a learned potential proposed more. The lowest form of that sort was taken, which needn't be the lowest in the cell. Where hops were searched, it then settled, step by step, into any lower minimum that it reaches with its charge kept, either over less than 0.2 eV or, if that minimum is no hop away, by a way no higher than its lowest hop. The film wasn't annealed about it. At +1 it's the ion Cl⁻ at the chosen O's site, or within 2.5 Å of it. At −1, r²SCAN searched for a form that traps two further electrons on metals, of which one lies within 4.2 Å of that site or of the ion. Where there is none, or the level (+1/−1) lies over the conduction edge, it's a shallow donor as far as this search shows, and any such trap is at most metastable. Its starts had the ion at or beside its site, so that form and level are for an ion that has had no time to diffuse away. Parting into a neutral vacancy and a distant ion is often lower, and is estimated apart, where both were calculated. That adds the vacancy's formation energy to that of the added ion that is its cell's lowest in r²SCAN, with no interaction or barrier. Charge 0 wasn't searched, since all three traps of one electron that we tested gave it to the band in a larger cell. A formation energy has the Fermi level at the same method's conduction edge, counts Cl from ½Cl₂ and O from ½O₂ at rest, and has Kumagai and Oba's correction for a charge's images. A level (q/q′) is the Fermi level at which those charges' lowest forms tie. Unless they say otherwise, levels are counted from the same method's conduction edge in the perfect cell, with its atoms at rest, so a positive one is in the band. The valence edge is that cell's highest filled level, and a level under it means that the holes would rather be in the band. Two charges' forms may lie at different places, and what is calculated from both then includes the energy of that move. The edges are from a 2×2×2 mesh through Γ. Electrons that spread over more than a quarter of the atoms are the band's, and give no value. Atoms' charges and spins, lengths and harmonic wavenumbers are r²SCAN's, the last with all but the defect's own atoms held. A free energy adds the ideal gases, those atoms' modes and an O₂'s spin states, less the chosen O's three modes for each O of the film that those atoms include or replace, and no other change in the film's vibrations or edges. To see whether the glass itself had relaxed, each of r²SCAN's forms was undone and relaxed, which can miss a gain. A form one hop away wasn't, and may include one. It's the end of a hop that was recorded, and others may end lower. In, Ga and Zn count as bonded to O, F or N within 2.65, 2.35 and 2.5 Å, and to Cl within 0.35 more. Two anions are bonded within 2.1 Å, or 2.3 with Cl. A metal's count of O leaves out an added O₂. Its bond to O is broken or made if it passes that length by 0.15 Å on both sides. Coordinates are in Å from the middle of the defect's anions, or from the O that has most of a lone hole, as are a form's distances to the chosen site and to other forms. The film's change leaves out any atom that is added or taken out, with its bonds.", "film's_making": "The film is modelled by 6 cubic, periodic and stoichiometric cells of 168 atoms, with no surface and no hydrogen of their own. A learned potential cooled each from a melt, at 10 K/ps from 1,900 to 700 K, at no pressure. 2 more of this film's cells were dropped for beginning to crystallise. r²SCAN relaxed the cells to zero pressure, though a cube keeps a shear stress of about 1 GPa, and aged them: it put a vacancy (neutral, and +2) or a proton at each O, or a hydride beside each metal atom, relaxed, undid that and relaxed again, and kept any form that was over 0.04 eV lower with no O–O or metal–metal bond. A wider search can still find lower ones. A sputtered or ALD film isn't made so, and its structure may differ.", "known_errors": "At 30 sites of ten such defects in three compositions, r²SCAN's search was repeated with up to twice the starts and other random shakes. Of their 55 forms, 51 kept their energy within 0.05 eV. The other four differed by 0.3 to 0.5 eV (20 to 35% of r²SCAN's mean gap), two each way, so a search can miss a lower form. The two that fell were among the five traps beside F or Cl, so the level (+1/−1) may well be too high, there by 0.15 eV. In cells four times as large, relaxed again in r²SCAN at the lower cutoff and with no new search, 55 formation energies moved by 0.13 eV, and 39 levels by 0.12 (root mean squares; both about 9% of that gap). Those of charged added O, of two holes and of two trapped electrons moved by up to 0.5. At the same structures, 16 r²SCAN levels differed in VASP by 0.04 eV, and 47 formation energies by 0.08 (root mean squares; 3 and 6% of that gap). At 15 sites this defect's formation energy at +1 was higher there, by 0.13 eV (9%) on average, for a reason that we haven't traced. From each method's conduction edge, 27 two-electron levels of added O, and of N, F or Cl in an O's place, lay on average 0.60 eV higher in r²SCAN than in the RPA with G₀W₀'s edge, and 0.42 higher in HSE06 (20 and 14% of G₀W₀'s gap). DD-PBE0's and HISS's differed from the RPA's by 2 and 4% of it (root mean squares).", "lab_check": "No energy or level of this defect in an amorphous film was compared with a measurement, so those and their trends with composition are unchecked. In crystals, the enthalpies of making ZnCl₂, GaCl₃ and InCl₃ from their metals' oxides and Cl₂, with O₂ given off, were compared with measured ones, at 298 K and with r²SCAN's harmonic modes. HSE06's were 0.06 eV off for each Cl (a root mean square; 25% of these small enthalpies), within our bar of 0.2 eV, r²SCAN's 28%, DD-PBE0's 24% and HISS's 9%. HSE06's changes between metals were off by 12% of the measured changes, within our bar of 50%. None has dispersion, which would lower these open crystals, so errors may cancel there. HSE06's gap of amorphous InGaZnO₄ is 21% under measured ones, and DD-PBE0's and HISS's are 8 to 9% over.", "cell": {"atoms": "In32 Ga16 Zn24 O96", "side_Å": 12.91, "film's_density_g/cm³": 6.04}, "site": "cell 5, site 72 (In3), an O that was chosen at random, apart from its cell's others", "that_O_in_the_perfect_film": {"its_metals_(and_how_many_O_each_has)": "In at 2.07 Å (5 O), In at 2.10 Å (6 O), In at 2.17 Å (6 O)", "Bader_charge_e": -1.3, "electron's_potential_energy_over_the_mean_at_O_eV": 0.39, "atoms_within_3.5_Å_of_it_xyz": "O 0.00 0.00 0.00; In -0.66 -1.39 1.39; In 2.07 -0.05 -0.38; In -0.57 2.06 -0.35; O 1.67 2.09 -0.75; O -1.81 -2.15 -0.17; Zn -2.30 -0.69 -1.47; O -2.13 1.20 -1.53; O -0.62 0.26 2.87; O 1.81 0.04 -2.57; O 2.71 0.77 1.52; O 1.13 -1.91 2.35; O 0.04 2.85 1.54; In 1.18 1.51 2.69; Zn -0.60 -2.93 -1.56; O -1.07 -1.48 -2.84"}, "cell's_gap_eV": {"r²SCAN": 1.12, "HSE06": 2.2, "DD-PBE0": 3.06, "HISS": 3.15, "HSE06, relaxed": 2.27}, "calculated_static_permittivity_in_the_correction": 13.1, "charges": [{"charge": "+1", "starting_structures": "26", "it_is": "a chloride ion", "its_anions": [{"atom": "Cl", "its_metals_(and_how_many_O_each_has)": "In at 2.48 Å (5 O), In at 2.67 Å (5 O), In at 2.75 Å (5 O)", "Bader_charge_e": -0.66}], "from_the_chosen_site_Å": 0.4, "film's_change": {"furthest_move": "In by 1.37 Å", "move_over_0.5_Å": "1 In", "bonds_broken": "2 In–O and 1 Ga–O", "bonds_made": "3 In–O and 1 Ga–O"}, "atoms_within_3.5_Å_xyz": "Cl 0.00 0.00 0.00; In 2.37 0.22 -0.73; In -0.51 2.52 -0.72; O -1.69 -2.07 -0.58; In -0.31 -2.55 0.99; O -0.33 0.69 2.75; Zn -2.23 -0.48 -1.72; O 1.67 2.28 -1.07; O -1.97 1.42 -1.83; O 1.30 -1.84 2.06; In 1.31 1.85 2.26; O 2.89 1.09 1.18; O 0.14 3.23 1.18; O 1.94 0.24 -2.88; Zn -0.60 -2.73 -2.08", "its_own_atoms'_wavenumbers_cm⁻¹": [281, 206, 158], "formation_energy_eV": {"r²SCAN": 0.89, "HSE06": 1.12, "DD-PBE0": 1.46, "HISS": 1.46, "HSE06, relaxed": 1.15}, "of_which_the_images'_correction_in_r²SCAN_eV": 0.09, "to_add_for_a_free_energy_eV": {"against": "1 bar of Cl₂ and 0.2 bar of O₂", "100 °C": -0.03, "250 °C": -0.05}}, {"charge": "−1", "starting_structures": "46, of which 34 shared their charge with a band, or had no bond to hold it", "it_is": "a chloride ion, with two electrons trapped near it", "its_anions": [{"atom": "Cl", "its_metals_(and_how_many_O_each_has)": "Zn at 2.56 Å (4 O), In at 2.58 Å (5 O), Zn at 2.82 Å (4 O)", "Bader_charge_e": -0.7}], "trapped_electrons": {"of_the_highest_filled_level": "In with 4 O has 23% (and gains 0.65 e), In with 5 O has 12% (and gains 0.35 e)", "closest_of_those_metals": "In–In at 3.05 Å, against 3.51 in the perfect film"}, "from_the_chosen_site_Å": 2.13, "film's_change": {"furthest_move": "In by 1.14 Å", "move_over_0.5_Å": "2 In, 4 O and 1 Zn", "bonds_broken": "3 In–O and 1 Zn–O", "bonds_made": "3 In–O, 3 Ga–O and 1 Zn–O"}, "atoms_within_3.5_Å_xyz": "Cl 0.00 0.00 0.00; Zn -2.44 -0.31 0.72; In 0.89 1.92 -1.48; O 1.65 0.32 2.24; Zn -0.62 -1.00 -2.56; O -0.09 -2.54 -1.49; O -0.40 0.90 -2.83; O -2.91 0.25 -1.02; O -1.80 -0.34 2.57; In 1.50 -2.79 0.00; In -0.13 0.90 3.05; O -0.95 2.50 2.00; O -0.66 3.21 -0.80; O 1.75 2.87 0.34; O 0.39 -2.75 2.14", "its_own_atoms'_wavenumbers_cm⁻¹": [223, 197, 151], "trapped_electrons'_Kohn–Sham_level_from_the_conduction_edge_eV": {"r²SCAN": 0.09, "HSE06": -0.35, "DD-PBE0": -1.09, "HISS": -0.72, "HSE06, relaxed": -0.53}, "formation_energy_eV": {"r²SCAN": 2.74, "HSE06": 2.59, "DD-PBE0": 2.24, "HISS": 2.45, "HSE06, relaxed": 2.54}, "of_which_the_images'_correction_in_r²SCAN_eV": 0.12, "to_add_for_a_free_energy_eV": {"against": "1 bar of Cl₂ and 0.2 bar of O₂"}}], "between_the_charges'_forms_in_r²SCAN_Å": {"+1 and −1": 1.9}, "levels_from_the_conduction_edge_eV": {"(+1/−1)": {"r²SCAN": 0.93, "HSE06": 0.73, "DD-PBE0": 0.39, "HISS": 0.49, "HSE06, relaxed": 0.7}}, "stablest_of_these_charges_at_the_conduction_edge,_before_any_hop": {"r²SCAN": "+1", "HSE06": "+1", "DD-PBE0": "+1", "HISS": "+1", "HSE06, relaxed": "+1"}, "those_methods_agree_on_it": true, "formation_energy_of_this_site's_bare_vacancy,_before_any_settling_elsewhere,_by_charge_eV": {"+2": {"r²SCAN": 2.53, "HSE06": 2.63, "DD-PBE0": 3.37, "HISS": 3.54, "HSE06, relaxed": 2.67}, "0": {"r²SCAN": 3.09, "HSE06": 2.79, "DD-PBE0": 2.83, "HISS": 3.14, "HSE06, relaxed": 2.79}}, "energy_of_filling_it_from_½Cl₂,_with_electrons_at_the_conduction_edge_eV": {"from charge 0 to +1": {"r²SCAN": -2.21, "HSE06": -1.67, "DD-PBE0": -1.37, "HISS": -1.68, "HSE06, relaxed": -1.64}, "from charge +2 to +1": {"r²SCAN": -1.64, "HSE06": -1.5, "DD-PBE0": -1.91, "HISS": -2.08, "HSE06, relaxed": -1.52}}, "if_it_parts_into_that_vacancy_and_a_distant_ion": {"added_ions_compared_in_this_cell": 1, "formation_energy_of_the_lowest_at_−1_eV": {"r²SCAN": -0.24, "HSE06": -0.2, "DD-PBE0": -0.62, "HISS": -0.85, "HSE06, relaxed": -0.24}, "its_sum_with_the_neutral_vacancy's_eV": {"r²SCAN": 2.85, "HSE06": 2.59, "DD-PBE0": 2.21, "HISS": 2.29, "HSE06, relaxed": 2.55}, "that_sum_over_the_searched_form_at_−1_eV": {"r²SCAN": 0.11, "HSE06": 0.0, "DD-PBE0": -0.03, "HISS": -0.16, "HSE06, relaxed": 0.01}, "level_(+1/−1)_with_that_sum,_from_the_conduction_edge_eV": {"r²SCAN": 0.98, "HSE06": 0.73, "DD-PBE0": 0.37, "HISS": 0.41, "HSE06, relaxed": 0.7}}, "notes": ["At charge −1 the ion lies 2.1 Å from its site, so that form may be better seen as an added ion near a neutral vacancy.", "At charge −1, in r²SCAN, the highest filled level lies over the conduction edge or within 0.3 eV of it, so in a larger cell the band may take its electrons.", "In r²SCAN, HSE06, DD-PBE0, HISS and relaxed HSE06 it's a shallow donor here, unless the ion can leave its site behind, and this form at −1 is at most metastable."], "note_on_the_runs": "A run of rough relaxations has up to four, with the time of all and the steps of the longest.", "run_times": ["rough r²SCAN relaxations of a search, in our DFT code, 30 runs (168 atoms): 125 to 1,615 s each on 4 vCPUs (AMD EPYC, Intel Xeon).", "relaxations with a learned potential, and not DFT (168 atoms): 5 s on one shared H100.", "r²SCAN relaxation and single point, in our DFT code, 3 runs (168 atoms): 154 to 261 s each on 8 vCPUs (AMD EPYC).", "single points in HSE06, DD-PBE0, HISS, with the search for lower states, in our DFT code, 2 runs (168 atoms): 52 to 56 s each on one H100.", "HSE06 relaxation and single point, in our DFT code, 2 runs (168 atoms): 24 to 40 s each on one H100.", "r²SCAN force constants by finite differences, in our DFT code, 3 runs (168 atoms): 240 to 499 s each on 8 vCPUs (AMD EPYC, Intel Xeon).", "the molecule Cl₂ in each method, with its modes, in our DFT code (2 atoms): 168 s on 8 vCPUs (AMD EPYC).", "the molecule O₂ in each method, in our DFT code (2 atoms): 291 s on 8 vCPUs (AMD EPYC).", "rough r²SCAN relaxations of a search, in our DFT code (168 atoms): 48 s on 8 vCPUs (AMD EPYC).", "single points in HSE06, DD-PBE0, HISS, with the search for lower states, in our DFT code (168 atoms): 76 s on one H200.", "HSE06 relaxation and single point, in our DFT code (168 atoms): 23 s on one H200.", "single points in r²SCAN, HSE06, DD-PBE0, HISS, with the search for lower states, in our DFT code (168 atoms): 124 s on one H200.", "single points in HSE06, with the search for lower states, in our DFT code (168 atoms): 43 s on one H200."]}